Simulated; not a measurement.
{"formula": "HfH2S", "space_group": "R3m", "property": "phonon spectrum", "method": {"name": "harmonic phonons by finite displacements in r²SCAN", "program": "The DFT code for the forces and phonopy 4.13 for the dynamical matrices, with our own scripts for the force constants, their interpolation and the sums", "known_error": "In our tests of r²SCAN on insulators without moments, the highest optical frequency at Γ, without any longitudinal shift, was typically 1.3% from the measured one (91 crystals) and the entropy at 298 K 1.2% (62), with nine in ten within about 6 and 4%, but one soft polar mode was 30% too low. Those tests had phonopy's usual interpolation, and not this one, which hasn't been tested against measurement. It's least sure for the softest sound waves, which it can make too stiff or too soft, and so for the displacements, above all in layers, chains or molecules."}, "notes": ["The force constants are from frozen waves at 8 distinct wavevectors, on a superlattice that is at least 11 Å across.", "The LO–TO splitting is from Born charges and ε∞ found by perturbation theory with r²SCAN.", "The optical frequencies at Γ are without the shift of the longitudinal modes.", "The sums over the modes are given whether or not the crystal survives to each temperature, and leave out anharmonicity and thermal expansion.", "An instability between the calculated wavevectors could be missed, as could a weak one to a uniform strain.", "The Debye temperature is that of a Debye spectrum with the same mean frequency, and can lie far from the usual one, which rests on the sound waves.", "Wavevectors q are in the reciprocal axes of the conventional cell.", "The values leave out spin–orbit coupling."], "structure": {"cell": {"a": 3.417, "c": 12.996}, "sites": [["Hf", "3a", 0, 0, 0], ["H", "3a", 0, 0, 0.3091], ["H", "3a", 0, 0, 0.6067], ["S", "3a", 0, 0, 0.7957]], "relaxed_in": "r²SCAN", "starting_structure": "a calculated one from the Open Quantum Materials Database"}, "values": {"has_imaginary_modes": false, "highest_frequency_cm-1": 1507, "optical_frequencies_at_gamma_cm-1": [251, 251, 371, 675, 675, 788, 1087, 1461, 1461], "highest_longitudinal_frequency_at_gamma_cm-1": 1487, "frequencies_at_zone_boundary_cm-1": {"q = (0, 0, 3/2)": [76, 76, 155, 244, 244, 402, 677, 677, 791, 1100, 1460, 1460], "q = (1/2, 0, 1/2)": [112, 118, 197, 272, 302, 353, 743, 947, 1082, 1093, 1450, 1487], "q = (0, 1/2, 1)": [115, 142, 200, 262, 299, 366, 737, 948, 1079, 1093, 1448, 1481]}, "dispersion_cm-1": {"(ζ, 0, 0)": {"ζ = 0": [0, 0, 0, 251, 279, 371, 675, 788, 1004, 1087, 1461, 1487], "ζ = 3/8*": [104, 109, 184, 268, 300, 357, 753, 907, 1082, 1095, 1450, 1487], "ζ = 3/4": [89, 123, 153, 261, 276, 374, 770, 816, 1052, 1093, 1455, 1475], "ζ = 9/8*": [77, 93, 134, 247, 263, 385, 729, 781, 881, 1097, 1459, 1465], "ζ = 3/2": [115, 142, 200, 262, 299, 366, 737, 948, 1079, 1093, 1448, 1481]}, "(ζ, ζ, 0)": {"ζ = 0": [0, 0, 0, 251, 279, 371, 675, 788, 1004, 1087, 1461, 1487], "ζ = 1/6*": [87, 99, 154, 268, 292, 362, 737, 867, 1080, 1091, 1455, 1487], "ζ = 1/4": [118, 134, 180, 280, 297, 354, 698, 933, 1065, 1090, 1450, 1500], "ζ = 1/3*": [133, 158, 173, 284, 295, 356, 675, 940, 1058, 1089, 1448, 1507], "ζ = 1/2": [115, 142, 200, 262, 299, 366, 737, 948, 1079, 1093, 1448, 1481]}, "(0, 0, ζ)": {"ζ = 0": [0, 0, 0, 251, 251, 415, 675, 675, 788, 1103, 1461, 1461], "ζ = 3/8*": [29, 29, 57, 251, 251, 414, 677, 677, 789, 1103, 1461, 1461], "ζ = 3/4*": [54, 54, 107, 248, 248, 410, 680, 680, 790, 1102, 1461, 1461], "ζ = 9/8*": [71, 71, 142, 246, 246, 405, 679, 679, 791, 1101, 1460, 1460], "ζ = 3/2": [76, 76, 155, 244, 244, 402, 677, 677, 791, 1100, 1460, 1460]}}, "density_of_states": {"bin_width_cm-1": 100, "percent_of_modes": [5, 20, 16, 9, 0, 0, 1, 8, 3, 5, 16, 0, 0, 0, 16, 1]}, "mean_frequency_cm-1": 667, "mean_frequency_by_element_cm-1": {"Hf": 144, "H": 1113, "S": 301}, "debye_temperature_of_the_mean_frequency_K": 1280, "widest_gap_cm-1": 345, "branch_groups": [{"branches": 3, "range_cm-1": [0, 200], "kinetic_energy_percent": {"Hf": 94}}, {"branches": 2, "range_cm-1": [244, 302], "kinetic_energy_percent": {"S": 94}}, {"branches": 1, "range_cm-1": [353, 415], "kinetic_energy_percent": {"S": 94}}, {"branches": 4, "range_cm-1": [675, 1103], "kinetic_energy_percent": {"H": 99}}, {"branches": 2, "range_cm-1": [1448, 1507], "kinetic_energy_percent": {"H": 100}}], "zero_point_energy_meV_per_atom": 124.1, "vibrational_free_energy_meV_per_atom": {"50 K": 124, "100 K": 123, "200 K": 116, "298 K": 103, "600 K": 39, "1000 K": -92}, "vibrational_entropy_J_per_K_mol_atoms": {"50 K": 1.0, "100 K": 3.9, "200 K": 9.8, "298 K": 14.5, "600 K": 26.0, "1000 K": 36.7}, "isochoric_heat_capacity_J_per_K_mol_atoms": {"50 K": 2.4, "100 K": 6.2, "200 K": 10.6, "298 K": 13.4, "600 K": 19.3, "1000 K": 22.4}, "isochoric_specific_heat_at_298_K_J_per_g_K": 0.252, "mean_on_site_force_constant_N_per_m": {"Hf": 273, "H": 78, "S": 183}, "rms_displacement_along_one_axis_at_298_K_Å": {"Hf": 0.056, "H": 0.134, "S": 0.065}, "rms_displacement_along_one_axis_at_0_K_Å": {"Hf": 0.028, "H": 0.128, "S": 0.044}, "rms_displacement_by_axis_at_298_K_Å": {"Hf": {"c": 0.057, "perpendicular to c": 0.056}, "H": {"c": 0.146, "perpendicular to c": 0.128}, "S": {"c": 0.058, "perpendicular to c": 0.069}}}, "ground_state": {"method": "r²SCAN", "program": "dft", "energy_above_hull_meV_per_atom": 0, "magnetic_order": "none"}, "notes_on_the_results": {"notes": ["For the interpolation, each force constant, apart from the dipoles' part, which is summed by Ewald's method, is shared among its pair's periodic images, with weights that fall as the seventh power of their distance, and the shares are then adjusted to meet Born and Huang's conditions of rotational invariance and zero stress. That leaves the modes at the superlattice's own wavevectors as they were calculated.", "The zone's boundary is listed only where a wave doubles the cell. The softest mode there has 92% of its kinetic energy on Hf, and moves the atoms mostly perpendicular to c. Hf moves furthest.", "The dispersion's lines are in the reciprocal axes of the conventional cell, and run from Γ up to the wave that doubles the primitive cell. A point with * is interpolated, which is least sure for the lowest branches, and can make a real mode imaginary, or an imaginary one real. At ζ = 0 the longitudinal modes have their shift for that direction.", "The remaining notes are on the crystal's structure and ground state.", "At its size, the gap in r²SCAN is typically 20 to 40% too narrow, by our tests, and can be under half the real one."]}, "run_times": {"this_property": ["r²SCAN single point, 9 runs (4 atoms, 1,600 k-points): 11 to 28 s each on 4 vCPUs (AMD EPYC), summing to 3.5 min.", "r²SCAN single point, 48 runs: from 9 s (8 atoms, 800 k-points) to 68 s (16 atoms, 400 k-points) on 16 vCPUs, summing to 16 min.", "r²SCAN DFPT permittivity and Born charges with their ground state (4 atoms, 675 k-points, 3,200-point k-mesh for the density and further k-points of its own for the field's response): 53 s on 4 vCPUs (AMD EPYC).", "phonopy, phonon spectrum and thermal properties from given force constants (4 atoms): 2 s on 4 vCPUs (Intel Xeon).", "phonopy, phonon spectrum and thermal properties from given force constants (4 atoms): 11 s on 1 vCPU (Intel Xeon).", "phonopy, phonon density of states from given force constants (4 atoms): 5 s on 1 vCPU (Intel Xeon).", "phonopy, phonon dispersion from given force constants (4 atoms): 1 s on 1 vCPU (Intel Xeon).", "Together these used 4.5 vCPU-hours."]}}